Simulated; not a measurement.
{"material": "amorphous Ge₃₆Se₃₅Te₂₉", "family": "selector and phase-change alloys", "design": {"base": "Ge", "second": "Te", "second_percent": 29, "third": "Se", "third_percent": 35, "fourth": null, "fourth_percent": 0}, "nominal_atomic_percent": {"Ge": 36.0, "Se": 35.0, "Te": 29.0}, "method": "One cell of this glass, which learned potentials quenched from the melt and DFT then relaxed. One cell's values scatter about the glass's. The melts were cooled under a load, which was chosen to bring six trial glasses near their measured densities. So fast a quench leaves more disorder than a real glass has, and the composition may really crystallise or unmix. VASP then calculated the cells in r²SCAN+rVV10 at one k-point, without spin. A cell counts as relaxed if no force is over 0.15 eV/Å. A learned potential proposes how the ions follow a strain or a field, and directions in which it slides are pinned. That can leave one cell's modulus a fifth too high. The moduli are Voigt's averages, an upper bound. Neighbours are counted within 0.4 Å of the sum of their covalent radii but not across four-membered rings, and their means are over the atoms. The mean bond length averages each kind of bond's median. The formation energy is from the elements' crystals and molecules, whose runs had their own cutoff and k-meshes, with no correction. The electrons' responses are plain r²SCAN's. The spectrum is of independent electrons on a finer mesh, with the empty bands raised by HSE06's shift. Tauc's line is fitted where α is 100,000 to 400,000 per cm. The index is at 1550 nm, from that spectrum alone. The index leaves out the defects' absorption, below the Tauc gap or under 0.25 eV in r²SCAN. A nearly gapless cell's index can be a fifth from the others'.", "check_against_measurements": {"summary": "Against measurements on chalcogenide films and glasses, this method's mean error, and its root-mean-square error in a change, were: density 3% low and 4% (32 cases, and 1 with no value); Young's modulus 14% low and 20% (32 cases); index 7% high and 11% (18 cases); dielectric constant κ 4% high and 24% (8 cases, and 2 with no value); Tauc gap 22% low and 29% (27 cases). Over amorphous materials of all sorts, they were 1% high and 2% for 50 bond lengths, and 1% high and 13% for 53 coordination numbers. Between like materials the Tauc gap did no better than predicting no change. There were too few cases to judge dielectric constant κ. No formation energy or thermal conductivity was compared.", "properties": {"density": {"bar": "met", "least_change_taken_as_resolved": "10%"}, "Young's modulus": {"bar": "missed, with an error in a change of 20%, against a bar of 13% and 44% for predicting no change", "least_change_taken_as_resolved": "22%"}, "refractive index": {"bar": "missed, with an error in a change of 11%, against a bar of 3.5% and 22% for predicting no change", "least_change_taken_as_resolved": "13%"}, "mean bond length": {"bar": "missed, with an error in a change of 2.7% among films, against a bar of 2% and 22% for predicting no change", "least_change_taken_as_resolved": "4%"}, "mean coordination number": {"bar": "missed, with an error in a change of 13% (15% among films), against a bar of 10% and 69% for predicting no change", "least_change_taken_as_resolved": "17%"}}, "failed": {"Tauc gap, between like materials": "an error in a change of 29%, against a bar of 9% and 24% for predicting no change"}}, "atoms_in_the_cell": {"Ge": 36, "Se": 35, "Te": 29}, "density_g_per_cm3": 4.838, "youngs_modulus_gpa": 20.274, "mean_coordination": 2.7, "mean_bond_length_angstrom": 2.508, "formation_energy_ev_per_atom": -0.072, "static_dielectric_constant": 17.81, "refractive_index": 3.412, "tauc_gap_ev": 0.765, "bulk_modulus_gpa": 16.401, "shear_modulus_gpa": 7.834, "electronic_dielectric_constant": 10.005, "hse06_gap_between_levels_at_gamma_ev": 0.792, "failures": [], "structure_from_the_learned_potential": {"cubic_cell_side_angstrom": 14.607, "positions_angstrom": {"Ge": [[9.479, 11.636, 12.209], [6.708, 4.344, 11.399], [3.331, 10.796, 6.3], [6.004, 7.69, 11.177], [9.591, 0.676, 9.861], [2.937, 7.151, 7.083], [11.838, 2.98, 4.097], [13.647, 11.106, 10.81], [10.108, 9.015, 3.859], [10.755, 4.121, 2.096], [12.69, 13.195, 9.889], [12.461, 2.636, 9.41], [1.001, 9.731, 8.734], [3.775, 2.378, 0.979], [14.104, 4.202, 8.278], [8.446, 5.028, 7.262], [5.809, 12.431, 13.748], [5.693, 9.929, 13.958], [0.103, 11.656, 14.54], [7.818, 4.921, 4.083], [8.635, 9.307, 9.692], [3.053, 14.0, 4.718], [10.831, 11.808, 6.877], [5.214, 5.878, 1.933], [13.838, 6.643, 7.546], [8.577, 11.763, 1.892], [2.477, 3.32, 8.239], [3.735, 14.457, 7.616], [7.568, 10.986, 6.726], [0.128, 3.71, 1.385], [2.168, 9.434, 0.652], [11.928, 12.15, 2.799], [1.882, 5.554, 1.049], [8.034, 7.46, 12.583], [10.928, 0.645, 1.49], [6.488, 0.317, 11.541]], "Se": [[4.013, 4.54, 0.017], [2.562, 8.017, 9.263], [6.81, 7.959, 8.955], [8.132, 5.169, 13.174], [11.765, 10.67, 4.977], [10.648, 10.301, 1.677], [4.506, 9.321, 11.979], [4.363, 8.681, 5.888], [12.938, 1.461, 2.434], [7.569, 11.105, 10.734], [7.849, 8.998, 14.38], [9.149, 5.884, 2.356], [8.902, 13.104, 6.61], [9.771, 9.667, 7.573], [7.332, 0.084, 9.34], [1.761, 0.129, 2.873], [5.868, 3.887, 3.316], [3.516, 1.432, 9.367], [2.301, 11.262, 13.728], [10.329, 12.955, 10.137], [1.003, 10.525, 6.521], [2.973, 6.099, 3.083], [8.812, 3.351, 5.571], [3.7, 11.78, 4.181], [1.351, 11.44, 10.343], [1.191, 4.27, 9.997], [0.932, 6.868, 5.854], [4.761, 5.712, 11.29], [0.662, 2.729, 6.78], [9.542, 2.472, 0.826], [5.721, 2.405, 12.403], [12.86, 12.829, 7.531], [1.622, 14.137, 6.593], [10.773, 1.598, 8.037], [11.226, 3.85, 11.082]], "Te": [[4.608, 13.327, 1.225], [10.233, 8.107, 11.368], [4.516, 13.251, 11.628], [4.556, 9.27, 1.606], [4.519, 12.02, 8.303], [8.1, 13.786, 13.416], [7.667, 10.27, 4.014], [1.476, 7.385, 13.85], [11.791, 6.448, 5.854], [2.246, 2.658, 3.107], [7.39, 3.471, 9.046], [10.603, 5.988, 8.305], [2.517, 1.001, 13.735], [13.938, 0.754, 10.5], [5.91, 1.108, 1.769], [13.935, 4.653, 4.009], [12.363, 5.374, 0.337], [4.264, 4.908, 7.143], [7.295, 6.827, 5.779], [12.991, 10.274, 13.166], [9.733, 13.832, 3.364], [0.317, 10.462, 2.243], [0.556, 2.914, 13.426], [14.274, 14.185, 14.276], [11.557, 13.43, 14.343], [9.999, 1.878, 12.144], [13.17, 8.995, 9.259], [5.086, 0.758, 5.579], [13.353, 6.91, 2.41]]}}, "structure_relaxed_by_dft": {"cubic_cell_side_angstrom": 14.607, "positions_angstrom": {"Ge": [[9.42, 11.53, 12.361], [6.741, 4.244, 11.318], [3.355, 10.705, 6.247], [6.041, 7.646, 11.209], [9.616, 0.525, 9.89], [3.02, 7.046, 7.082], [12.071, 3.732, 4.014], [13.691, 11.033, 10.833], [10.092, 9.068, 3.764], [10.669, 4.309, 1.955], [12.777, 13.174, 9.968], [12.397, 2.602, 9.203], [1.096, 9.607, 8.801], [3.824, 2.404, 1.164], [14.01, 4.203, 8.054], [8.664, 4.892, 7.325], [5.733, 12.366, 13.803], [5.64, 9.847, 14.049], [0.108, 11.812, 0.03], [7.912, 4.878, 4.125], [8.704, 9.302, 9.738], [2.914, 13.997, 4.747], [10.771, 11.743, 6.928], [5.315, 5.811, 2.065], [13.875, 6.658, 7.432], [8.474, 11.972, 1.996], [2.41, 3.255, 8.182], [3.716, 14.392, 7.655], [7.527, 10.855, 6.755], [0.113, 3.729, 1.182], [2.089, 9.398, 0.741], [11.904, 12.187, 2.784], [2.016, 5.453, 0.922], [8.043, 7.419, 12.621], [10.927, 0.818, 1.663], [6.476, 0.239, 11.594]], "Se": [[4.256, 4.507, 0.066], [2.697, 7.926, 9.275], [6.875, 7.936, 9.003], [8.219, 5.085, 13.037], [11.727, 10.703, 4.976], [10.481, 10.481, 1.601], [4.512, 9.239, 12.04], [4.427, 8.602, 5.845], [12.861, 1.657, 2.697], [7.557, 11.048, 10.796], [7.796, 8.901, 14.478], [8.986, 5.99, 2.319], [8.81, 13.003, 6.706], [9.868, 9.564, 7.611], [7.352, 14.488, 9.429], [1.62, 0.289, 2.991], [5.924, 3.807, 3.501], [3.451, 1.38, 9.395], [2.318, 11.282, 13.872], [10.399, 12.839, 10.278], [1.046, 10.39, 6.579], [3.019, 5.953, 3.08], [9.097, 3.324, 5.511], [3.54, 11.755, 4.132], [1.415, 11.359, 10.371], [1.059, 4.298, 9.837], [1.061, 6.722, 5.809], [4.815, 5.644, 11.237], [0.676, 2.723, 6.63], [9.373, 2.493, 1.035], [5.8, 2.353, 12.459], [12.823, 12.699, 7.589], [1.591, 13.994, 6.709], [10.725, 1.345, 7.965], [11.023, 3.863, 10.763]], "Te": [[4.475, 13.413, 1.221], [10.273, 8.157, 11.49], [4.505, 13.152, 11.623], [4.496, 9.107, 1.673], [4.664, 11.938, 8.197], [8.003, 13.743, 13.524], [7.586, 10.317, 3.999], [1.523, 7.399, 13.823], [11.802, 6.538, 5.77], [2.173, 2.892, 3.2], [7.428, 3.311, 8.98], [10.689, 6.053, 8.382], [2.718, 0.872, 13.941], [13.855, 0.864, 10.549], [5.922, 1.058, 1.994], [13.785, 5.878, 3.347], [11.928, 5.28, 14.439], [4.338, 4.797, 7.226], [7.382, 6.689, 5.92], [13.033, 10.389, 13.262], [9.804, 13.912, 3.505], [0.218, 10.505, 2.313], [1.008, 2.976, 13.255], [14.339, 14.362, 14.288], [11.572, 13.645, 14.462], [10.14, 1.829, 12.074], [13.286, 8.807, 9.339], [4.987, 0.737, 5.585], [12.655, 7.452, 1.347]]}}, "run_times": ["melt and quench on a learned NEP in LAMMPS, and an anneal on PET-MAD-S 1.6, 6 runs (100 atoms): 659 to 703 s each on 4 vCPUs (Intel Xeon).", "r²SCAN+rVV10 relaxation in VASP, 6 runs (100 atoms): 804 to 2,987 s each on 16 vCPUs (AMD EPYC, Intel Xeon).", "r²SCAN response to a field in VASP, 4 runs (100 atoms): 1,611 to 4,691 s each on 16 vCPUs (AMD EPYC, Intel Xeon).", "r²SCAN+rVV10 force constants in VASP, 4 runs (100 atoms): 386 to 636 s each on 16 vCPUs (AMD EPYC, Intel Xeon).", "r²SCAN+rVV10 elastic constants in VASP, 6 runs (100 atoms): 701 to 976 s each on 16 vCPUs (AMD EPYC, Intel Xeon).", "HSE06 levels in VASP, 4 runs (100 atoms): 184 to 280 s each on 16 vCPUs (AMD EPYC, Intel Xeon).", "r²SCAN optical spectrum in VASP, 4 runs (100 atoms): 432 to 560 s each on 16 vCPUs (AMD EPYC, Intel Xeon)."]}